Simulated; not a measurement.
{"formula": "Ti2AsSe2", "space_group": "R-3m", "property": "electric field gradients and quadrupole couplings", "method": {"name": "r²SCAN+rVV10", "program": "dft", "known_error": "In our tests on 74 crystals, 83 quadrupole couplings of various elements lay typically 10% from the measured ones, and within 25% four times in five, though small ones can be far off."}, "notes": ["The gradients are for atoms at rest. Vzz is the tensor's principal value of largest size. A coupling is the size of eQVzz/h, for the isotope's tabulated quadrupole moment Q (Stone, IAEA, INDC(NDS)-0833, 2021)."], "caution": "Some of these results are doubtful; see the notes after them.", "structure": {"cell": {"a": 3.579, "c": 27.158}, "sites": [["Ti", "6c", 0, 0, 0.3893], ["As", "3a", 0, 0, 0], ["Se", "6c", 0, 0, 0.222]], "relaxed_in": "r²SCAN+rVV10", "starting_structure": "a calculated one from the Alexandria database"}, "values": {"sites": {"Ti": {"Vzz_1e21_V_per_m2": -1.02, "asymmetry": 0.0, "isotope": "49Ti", "quadrupole_coupling_size_MHz": 6.11, "highest_NQR_line_MHz": 1.31}, "As": {"Vzz_1e21_V_per_m2": -3.06, "asymmetry": 0.0, "Vzz_axis": "along c", "isotope": "75As", "quadrupole_coupling_size_MHz": 23.0, "highest_NQR_line_MHz": 11.5}, "Se": {"Vzz_1e21_V_per_m2": -2.31, "asymmetry": 0.0}}}, "ground_state": {"method": "r²SCAN+rVV10", "program": "dft", "energy_above_hull_meV_per_atom": 29, "magnetic_order": "none"}, "notes_on_the_results": {"notes": ["By Löwdin's projections, As's p orbital along the axis of Vzz holds 1.36 electrons, and the two across it 1.32 each on average. These counts move charge from anions to cations, so they compare only between sites with like neighbours, and to about 0.03 electron. In our tests an imbalance of under 0.2 electron followed the gradient poorly.", "At Ti and Se, a coarser mesh of k-points may change the gradient by up to a quarter, or by 0.04 × 10²¹ V/m² where it is small."]}, "run_times": {"this_property": ["r²SCAN+rVV10 single point with electric field gradients, 2 runs (5 atoms): 9 s (2,700 k-points) and 14 s (5,184 k-points) on 16 vCPUs (AMD EPYC).", "r²SCAN+rVV10 single point (5 atoms, 1,024 k-points): 21 s on 4 vCPUs (AMD EPYC).", "Together these used 7.5 vCPU-minutes."]}}